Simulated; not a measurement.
{"formula": "In7AlP8", "space_group": "F-43m", "property": "point defect", "of": {"defect": "interstitial In"}, "method": {"name": "r²SCAN+rVV10 supercell at one k-point, searched from several starting structures in PBEsol, corrected for its size, and set against HSE06's band edges", "program": "VASP 6.6.1, with our DFT code for the band edges and the permittivity, and pydefect 0.10.1 for the correction", "known_error": "This sort of defect wasn't checked systematically, but donors' levels deeper than 0.1 eV were 0.4 eV from measured ones on average, and anion vacancies' 0.6 eV; formation energies were 0.5 eV off for Schottky and Frenkel pairs, nearly all in halides, and a like calculation of neutral oxygen vacancies was 0.8 eV off."}, "notes": ["Charges from +3 to +1 were calculated, in a supercell of 64 atoms whose images lie 11.7 Å apart. There, at one mean-value k-point, away from Γ, VASP relaxed 13 defect structures with PBEsol, and then, with r²SCAN+rVV10, the best at each charge that the defect held. A relaxation stops, often at its first step in the second functional, once it is predicted to gain under 4 meV more in the first or 8 meV in the second, and that gain is counted. One that runs out of steps may have up to 50 meV left. The size correction (after Kumagai and Oba) uses a static permittivity of 12.0.", "The remaining notes are on the crystal's structure and ground state.", "The gap in r²SCAN+rVV10 is typically 20 to 30% too narrow, by our tests."], "caution": "Some of these results are doubtful; see the notes after them.", "values": {"host_band_gap_eV": 1.7, "stable_charges": [3, 2, 1, 0], "further_charges_may_be_stable": true, "transition_levels": [{"charges": "+3/+2", "above_valence_band_eV": 0.81, "below_conduction_band_eV": 0.89}, {"charges": "+2/+1", "above_valence_band_eV": 1.17, "below_conduction_band_eV": 0.53}, {"charges": "+1/0", "above_valence_band_eV": 1.69, "below_conduction_band_eV": 0.01, "kind": "shallow donor"}], "formation_energy_with_fermi_level_at_valence_band_top_eV": {"+3": 0.2, "+2": 1.01, "+1": 2.18, "0": 3.86}, "formation_energy_with_fermi_level_in_mid_gap_eV": 2.71, "growth_for_these_energies": {"favours_the_defect": "most", "chemical_potentials_from_elements_at_0_K_eV": {"In": 0.0}, "in_equilibrium_with": ["the phases into which the crystal would decompose, in its place", "elemental In"]}, "opposite_growth": {"chemical_potentials_from_elements_at_0_K_eV": {"In": -0.7}, "in_equilibrium_with": ["the phases into which the crystal would decompose, in its place", "elemental P", "solid InAlP₂ from Alexandria"], "adds_to_formation_energy_eV": 0.71}, "unpaired_electrons": {"+3": 0, "+2": 1, "+1": 0}}, "structure": {"cell": {"a": 11.663}, "sites": [["In", "4a", 0, 0, 0], ["In", "24g", 0.0006, 0.25, 0.25], ["Al", "4b", 0.5, 0.5, 0.5], ["P", "16e", 0.3806, 0.3806, 0.3806], ["P", "16e", 0.875, 0.875, 0.875]], "relaxed_in": "r²SCAN+rVV10", "starting_structure": "an ordered model of a disordered alloy, made by putting other elements into a structure from the Materials Project or the Crystallography Open Database and relaxing it with the learned potential PET-OMat"}, "ground_state": {"method": "r²SCAN+rVV10", "program": "our DFT code", "energy_above_hull_meV_per_atom": 9, "magnetic_order": "none"}, "notes_on_the_results": {"notes": ["Aligned by the mean electrostatic potential, HSE06's valence-band top lies 0.24 eV below r²SCAN+rVV10's, and its conduction-band bottom 0.11 eV above r²SCAN+rVV10's, whose gap is 1.35 eV with the supercell's settings. Unless it is said below, a deep level stays put while those edges move, so its depth changes by that edge's shift.", "The level (+1/0) is shallow: no supercell had that charge, and a hydrogen-like model with a calculated band mass of 0.12 free-electron masses binds it by roughly 0.012 eV.", "At a charge of +3, it has 4 P at 2.50 to 2.65 Å, and one Al atom has moved 2.9 Å away from it. At a charge of +2, with one unpaired electron, it has 4 P at 2.51 to 2.65 Å, and one Al atom has moved 2.9 Å away from it. At a charge of +1, it has 4 P at 2.77 Å and 6 In at 3.01 to 3.07 Å.", "These energies put the crystal 9 meV per atom above its competing phases of other formulas, which is within the functional's error, so it is taken as level with them, which narrows the chemical potentials' range or fixes them.", "At a charge of +3 the defect can capture an electron from the conduction-band bottom, which frees 0.89 eV. Its luminescence isn't settled, since the defect has no clear centre, which the size correction needs for a change of charge with the atoms held, so these numbers are only for information. The atoms then move, and give 0.14 eV to phonons, so the emission peaks at 0.75 eV. Of that relaxation, 0.07 eV is the correction for the cell's size, mostly for the ions' polarisation beyond it. The motion and its forces are only those within the cell. They relax too little within the cell for the phonons' energy to be told from noise, but by a classical estimate the band is 0.20 eV wide at half its height at 300 K. As it came, that energy is 28 meV, which is only for information. The classical barrier to capture and the Huang–Rhys factor are too sensitive to the small forces that were left on the initial structure to be given. Any error in HSE06's gap passes into these energies. With so little relaxation the barrier can't be told from noise either. In our tests in GaN, this method's emission peaks were 0.15 to 0.9 eV too low.", "No run was made at a charge of 0, so a deeper state there isn't ruled out. No run was made at a negative charge, since the search stops where PBEsol shows no level of the defect's own for more electrons, so such a state isn't ruled out. At charges of +3 and +1, six of the structures began with this In exchanged with a nearby Al, or in a further void, between cations. Low-lying results were relaxed at neighbouring charges too. The promising ones were relaxed with r²SCAN+rVV10 too, and were to count only where they lay over 0.05 eV below the best other structure. In VASP's runs with r²SCAN+rVV10, those led to a lower structure than the rest of the search did, by 0.71 eV at +3 and 0.54 eV at +2. At +3 and +2 this In has taken the place of one Al, and lies 0.20 Å from that site. So the defect is there really In on Al's site, with an interstitial Al 3.13 Å away. At +3 that Al has 4 P at 2.41 to 2.44 Å. No barrier between the forms was calculated, so a higher one may persist, with other levels. Not every stable charge has that form, and a level between two forms holds only in equilibrium, since the atoms have to change places. At +1 a structure with this In on Al's site and one with it as an ordinary interstitial are about equally low, so which of them the defect takes is uncertain. The distortions that might trap a carrier at +3 were sought only on the In and the atoms nearest it, which needn't include the displaced Al. Once this In has the site of one Al, and that atom lies about 4.5 Å away or more, the two are taken as separate defects, and aren't counted here. Those may together cost less.", "Where this defect's charge is +3, an atom has left its site, or a carrier lies some way off, so the defect has no clear centre. The size correction's point charge is then put at whichever of several places, among the defect's parts, makes the correction largest. One point charge describes so extended a defect only roughly, so that energy and its levels are less sure.", "The size correction reaches 1.6 eV, so the energy at a charge of +3 is less sure. Each charge's spin was chosen in PBEsol, at a k-point that splits degenerate levels, so a higher one may be the true one. Only its likeliest places were calculated, so a lower one may have been missed. Only the nearest neighbours are listed, so longer bonds may be left out."]}, "run_times": {"this_property": ["Our DFT code, r²SCAN single point, 2 runs (16 atoms): 6 s (3×3×3 k-mesh) and 10 s (5×5×5 k-mesh) on 4 vCPUs (AMD EPYC).", "Our DFT code, r²SCAN single point with band energies, 3 runs (16 atoms): from 11 s (3×3×3 k-mesh, bands at 2 k-points) to 17 s (4×4×4 k-mesh, bands at 4 k-points) on 4 vCPUs (AMD EPYC), summing to 42 s.", "Our DFT code, HSE06 single point (16 atoms, 4×4×4 k-mesh): 47 s on 16 vCPUs (AMD EPYC).", "Our DFT code, r²SCAN DFPT Γ-point phonons, permittivity and Born charges with their ground state (16 atoms, 4×4×4 k-mesh, 4×4×4 k-mesh for the density and further k-points of its own for the field's response): 74 s on 16 vCPUs (AMD EPYC).", "pydefect, finite-size charge corrections, 21 runs: 2 to 5 s each on 4 vCPUs, summing to 68 s.", "Its runs, timed or not, include those on the perfect crystal, and any on an element, but not those behind its hull of competing phases."]}}